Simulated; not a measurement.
{"material": "amorphous SiO₂/largely crystalline HfO₂ with an oxide layer of 50% In and 50% Mo", "family": "dipole layers between amorphous silica and largely crystalline hafnia", "design": {"dopant": "Mo", "codopant": "In", "share": 50}, "added_cations_1e14_per_cm2": {"In": 3.63, "Mo": 3.63}, "method": "Learned potentials made this structure. NEP89 quenched the two films, and PET-MAD relaxed them, and then, with every mass set to 25 u, melted the middle of the stack at 5000 K, held it at 3200 K for 4.5 ps, cooled it to 1400 K in 9 ps and then to 100 K, and relaxed it. r²SCAN at 500 eV (PAW, Γ point, dipole correction) then relaxed it for up to 12 steps, towards 0.12 eV/Å. Atoms tagged 0 stayed where the potentials put them, and those tagged 2 moved as one body. The undoped stacks' and crystalline oxides' values were calculated beforehand in the DFT code, with the same PAW files. A threshold shift is the vacuum step of a blank, which is the same stack with a layer of HfO₂, less this stack's.", "check_against_measurements": "This method missed its check: for six elements, differences between mean shifts were 0.32 V off, where 0.25 was allowed and predicting no change gives 0.44. That supports a large change's direction, and not its size. The other quantities are unchecked. No measured shift was compared for In. No measured shift was compared for Mo.", "limits": "There is no silicon channel, gate metal or fixed charge, and the layer was put at the interface by hand. The potentials have no explicit long-range electrostatics. PET-MAD's energies favour large dipoles more than r²SCAN's do, so it probably exaggerates differences between layers. The slab's free faces can set its gap. The melt's height is fixed by an assumed volume for each oxide, which the added thickness mostly repeats.", "note": "This is one small glass. Its step scatters from glass to glass by 0.6 to 1.2 V, depending on the layer, so only the mean of many is a prediction. A state's shares are as the DFT code divides it among the atoms, and another division would give other shares.", "zero_of_the_shifts": "The blank only adds HfO₂ to HfO₂, which should shift nothing, yet its vacuum step lies 0.26 ± 0.05 V from that of the stack with no layer, for an unknown cause. So the zero of these shifts is unsure by about that much, and those from the blank were mostly more negative than the measured ones. This layer's mean shift is negative from the blank and positive from the stack with no layer, so the calculation doesn't show which way it moves a threshold.", "threshold_shift_of_all_cells_V": {"mean": -0.236, "standard_error": 0.079, "cells": 126, "mean_from_the_stack_with_no_layer": 0.022}, "r2SCAN": {"vacuum_step_hafnia_less_silica_eV": -0.782, "slab_gap_eV": 2.123, "highest_filled_state_shares": {"Si": 0.0, "O": 0.94, "Hf": 0.06, "Mo": 0.0, "In": 0.0}, "lowest_empty_state_shares": {"Si": 0.0, "O": 0.39, "Hf": 0.02, "Mo": 0.59, "In": 0.0}, "threshold_shift_V": 0.16, "largest_force_left_eV_per_angstrom": 0.06, "dopants": {"In": {"effective_coordination_number": 4.19, "oxygen_bond_angstrom": 2.063, "share_of_its_oxygens_on_Si": 0.39, "share_of_its_oxygens_on_Hf": 0.33}, "Mo": {"effective_coordination_number": 4.21, "oxygen_bond_angstrom": 1.809, "share_of_its_oxygens_on_Si": 0.28, "share_of_its_oxygens_on_Hf": 0.28}}, "Si_O_Si_bridges": 41, "oxygens_on_one_Si": 14, "O_O_bonds": 0}, "structure_from_the_learned_potentials": {"cell_angstrom": [10.5, 10.5, 30.0], "elements": "Si O O Si Si O O O O Si O O O Si O Si O Si O O O O Si O Si Si Si Si O O Si O O O Si Si Si Si O O O O Si O O O Si O O O O O O O O Si O O O O O O O O O Si O Si O Si O Si O O O Hf O O Hf O Hf Hf Hf O O Hf Hf O Hf O O O Hf O Hf O O O O O Hf Hf O O Hf O Hf O O O O O O Hf Hf O O Hf O O O O O Hf O Hf O O O Hf O Hf O O O Hf Hf O O Hf O O O O O O O Mo In O O In O O Mo O O Mo O O O O In O O O In Mo O O", "tags": "01111010111010101101110001110011001101001000010100111111110111100010000121221121212121122221121111212221221111211112212212112222221221121211212111111111111111111111111111", "positions_angstrom": [[6.169, 8.598, 8.497], [0.453, 0.072, 11.406], [10.253, 3.271, 9.36], [0.914, 9.365, 10.431], [7.611, 2.508, 10.97], [3.147, 6.063, 6.738], [0.983, 7.882, 11.1], [7.966, 6.501, 5.994], [5.481, 8.097, 9.86], [8.279, 7.982, 12.265], [5.429, 3.188, 14.843], [3.481, 0.656, 8.158], [4.62, 5.002, 9.745], [1.668, 5.991, 7.428], [6.787, 8.624, 12.155], [1.436, 3.488, 6.129], [2.465, 9.708, 10.05], [2.097, 1.651, 17.93], [7.749, 8.847, 8.688], [8.11, 6.533, 12.993], [4.82, 0.668, 10.228], [3.356, 1.081, 18.87], [9.06, 3.06, 6.474], [9.16, 4.525, 7.119], [2.323, 1.757, 8.345], [10.033, 3.95, 10.784], [4.167, 5.473, 11.263], [1.417, 6.461, 10.483], [2.502, 4.258, 5.116], [5.231, 5.897, 5.338], [9.042, 8.089, 9.24], [6.131, 2.851, 10.342], [0.892, 1.212, 8.867], [1.892, 6.64, 8.908], [5.416, 8.134, 11.476], [7.619, 6.162, 14.464], [6.396, 6.218, 6.482], [3.61, 10.367, 11.008], [6.425, 4.864, 7.419], [9.197, 1.808, 7.508], [6.056, 5.723, 14.468], [5.918, 7.503, 7.338], [6.14, 3.351, 6.842], [2.119, 2.193, 6.793], [5.834, 2.175, 7.912], [3.258, 2.768, 9.414], [3.899, 4.96, 5.765], [4.266, 9.184, 11.9], [10.445, 3.09, 5.534], [4.702, 3.563, 6.093], [2.269, 1.31, 16.387], [8.431, 4.724, 14.782], [0.224, 5.392, 10.775], [8.436, 3.936, 11.085], [5.087, 6.61, 11.937], [4.575, 3.419, 10.246], [2.658, 5.977, 11.362], [8.573, 1.472, 10.037], [7.493, 2.953, 5.96], [5.495, 4.647, 17.221], [8.776, 7.649, 10.768], [10.312, 9.137, 9.218], [7.476, 1.924, 12.473], [9.209, 6.753, 8.326], [0.376, 6.528, 6.507], [5.028, 0.92, 8.576], [9.243, 8.922, 13.11], [9.854, 1.72, 8.99], [5.696, 10.062, 8.076], [9.309, 6.097, 6.877], [1.32, 4.409, 7.489], [9.504, 4.522, 16.09], [7.353, 10.117, 23.066], [7.421, 8.739, 19.264], [2.099, 2.381, 24.832], [5.603, 3.753, 23.357], [0.892, 8.271, 19.013], [9.426, 7.228, 17.903], [3.855, 6.336, 24.46], [3.895, 8.96, 19.435], [2.103, 3.751, 23.359], [5.832, 9.917, 19.421], [9.102, 9.003, 23.359], [5.617, 6.218, 21.093], [5.605, 5.191, 24.883], [7.343, 2.028, 20.747], [0.299, 7.23, 20.768], [7.351, 7.591, 22.875], [0.355, 6.338, 24.46], [0.35, 7.59, 22.875], [9.102, 7.632, 24.833], [5.477, 0.969, 20.711], [2.075, 9.912, 19.643], [5.604, 10.441, 24.882], [5.667, 4.801, 19.63], [5.709, 8.792, 21.192], [4.224, 6.381, 18.958], [9.134, 3.489, 21.223], [2.1, 7.631, 24.835], [1.822, 3.272, 17.984], [2.102, 9.002, 23.361], [7.354, 6.338, 24.459], [3.847, 7.59, 22.876], [5.547, 3.467, 21.28], [0.353, 1.088, 24.457], [0.353, 10.116, 23.069], [0.116, 1.993, 20.684], [7.231, 6.121, 19.08], [9.031, 0.916, 20.939], [0.159, 2.851, 11.868], [0.349, 2.34, 22.873], [4.331, 6.846, 16.006], [9.059, 6.104, 20.887], [8.956, 4.648, 19.382], [7.504, 7.427, 20.808], [9.103, 10.441, 24.883], [3.846, 2.34, 22.874], [2.294, 4.873, 19.289], [0.354, 4.867, 23.07], [2.103, 10.44, 24.883], [1.987, 3.494, 20.959], [5.6, 2.383, 24.828], [2.051, 8.706, 21.273], [3.954, 7.418, 20.84], [2.106, 5.19, 24.884], [3.853, 1.089, 24.458], [9.1, 2.383, 24.829], [3.853, 4.866, 23.069], [5.6, 7.632, 24.831], [9.103, 3.754, 23.357], [2.804, 8.936, 17.109], [7.354, 1.089, 24.456], [3.852, 10.116, 23.069], [7.208, 0.88, 18.833], [0.278, 0.697, 13.976], [5.602, 9.004, 23.358], [3.738, 2.207, 20.734], [7.348, 2.342, 22.872], [7.196, 3.52, 19.394], [8.684, 1.403, 17.579], [9.104, 5.191, 24.883], [9.228, 8.548, 21.258], [7.354, 4.868, 23.067], [8.611, 4.694, 17.373], [10.177, 3.091, 15.805], [5.554, 8.643, 17.552], [3.169, 4.6, 15.478], [0.552, 7.192, 17.278], [7.43, 2.73, 14.279], [2.281, 6.242, 20.817], [3.99, 3.706, 19.345], [9.664, 9.563, 14.926], [0.182, 5.662, 16.125], [9.691, 2.708, 18.912], [4.93, 4.702, 15.586], [2.831, 0.888, 12.018], [9.09, 10.192, 16.715], [3.924, 7.693, 17.459], [0.586, 8.299, 15.943], [2.022, 2.623, 13.647], [2.219, 6.389, 17.652], [7.909, 7.333, 15.524], [7.415, 7.562, 17.503], [1.993, 0.9, 21.025], [4.23, 3.906, 11.809], [0.353, 5.507, 19.251], [1.718, 3.128, 15.648], [1.132, 1.467, 12.648], [7.671, 2.066, 16.11], [0.852, 0.818, 18.676]]}, "structure_after_r2SCAN": {"cell_angstrom": [10.5, 10.5, 30.0], "elements": "Si O O Si Si O O O O Si O O O Si O Si O Si O O O O Si O Si Si Si Si O O Si O O O Si Si Si Si O O O O Si O O O Si O O O O O O O O Si O O O O O O O O O Si O Si O Si O Si O O O Hf O O Hf O Hf Hf Hf O O Hf Hf O Hf O O O Hf O Hf O O O O O Hf Hf O O Hf O Hf O O O O O O Hf Hf O O Hf O O O O O Hf O Hf O O O Hf O Hf O O O Hf Hf O O Hf O O O O O O O Mo In O O In O O Mo O O Mo O O O O In O O O In Mo O O", "tags": "01111010111010101101110001110011001101001000010100111111110111100010000121221121212121122221121111212221221111211112212212112222221221121211212111111111111111111111111111", "positions_angstrom": [[6.169, 8.598, 8.497], [0.475, 0.052, 11.361], [10.246, 3.269, 9.36], [0.935, 9.331, 10.411], [7.624, 2.468, 10.96], [3.147, 6.063, 6.738], [0.978, 7.86, 11.104], [7.966, 6.501, 5.994], [5.517, 8.086, 9.873], [8.328, 7.88, 12.279], [5.566, 2.924, 14.793], [3.481, 0.656, 8.158], [4.637, 4.978, 9.739], [1.668, 5.991, 7.428], [6.832, 8.524, 12.209], [1.436, 3.488, 6.129], [2.5, 9.643, 10.043], [2.306, 1.285, 17.862], [7.749, 8.847, 8.688], [8.218, 6.397, 12.949], [4.829, 0.645, 10.221], [3.573, 0.724, 18.79], [9.06, 3.06, 6.474], [9.16, 4.525, 7.119], [2.323, 1.757, 8.345], [10.052, 3.907, 10.808], [4.182, 5.456, 11.254], [1.422, 6.44, 10.486], [2.502, 4.258, 5.116], [5.231, 5.897, 5.338], [9.041, 8.085, 9.239], [6.138, 2.828, 10.344], [0.892, 1.212, 8.867], [1.892, 6.64, 8.908], [5.464, 8.09, 11.492], [7.764, 5.924, 14.406], [6.396, 6.218, 6.482], [3.641, 10.314, 11.0], [6.425, 4.864, 7.419], [9.197, 1.808, 7.508], [6.204, 5.468, 14.412], [5.918, 7.503, 7.338], [6.14, 3.351, 6.842], [2.119, 2.193, 6.793], [5.834, 2.175, 7.912], [3.264, 2.756, 9.419], [3.899, 4.96, 5.765], [4.318, 9.153, 11.904], [10.445, 3.09, 5.534], [4.702, 3.563, 6.093], [2.434, 1.002, 16.298], [8.601, 4.495, 14.71], [0.255, 5.35, 10.795], [8.453, 3.888, 11.108], [5.122, 6.565, 11.938], [4.585, 3.4, 10.254], [2.689, 5.997, 11.347], [8.573, 1.446, 10.009], [7.493, 2.953, 5.96], [5.713, 4.386, 17.164], [8.791, 7.625, 10.757], [10.333, 9.106, 9.2], [7.5, 1.812, 12.423], [9.209, 6.753, 8.326], [0.376, 6.528, 6.507], [5.028, 0.92, 8.576], [9.295, 8.813, 13.127], [9.854, 1.72, 8.99], [5.696, 10.062, 8.076], [9.309, 6.097, 6.877], [1.32, 4.409, 7.489], [9.664, 4.26, 16.02], [7.558, 9.714, 23.027], [7.613, 8.36, 19.222], [2.304, 1.978, 24.793], [5.808, 3.35, 23.318], [1.062, 7.907, 18.987], [9.626, 6.903, 17.831], [4.06, 5.933, 24.42], [4.109, 8.601, 19.419], [2.308, 3.348, 23.32], [6.035, 9.548, 19.389], [9.307, 8.6, 23.32], [5.802, 5.827, 21.048], [5.81, 4.788, 24.844], [7.556, 1.653, 20.714], [0.493, 6.849, 20.739], [7.556, 7.188, 22.836], [0.56, 5.935, 24.42], [0.555, 7.187, 22.836], [9.308, 7.229, 24.794], [5.668, 0.589, 20.677], [2.28, 9.522, 19.571], [5.81, 10.038, 24.843], [5.871, 4.419, 19.583], [5.923, 8.408, 21.153], [4.436, 6.06, 18.895], [9.332, 3.103, 21.176], [2.305, 7.228, 24.796], [2.024, 2.912, 17.931], [2.307, 8.599, 23.322], [7.56, 5.935, 24.42], [4.052, 7.187, 22.837], [5.763, 3.08, 21.227], [0.558, 0.685, 24.418], [0.558, 9.712, 23.03], [0.338, 1.616, 20.647], [7.436, 5.743, 19.058], [9.248, 0.543, 20.884], [0.184, 2.795, 11.864], [0.554, 1.936, 22.834], [4.445, 6.566, 15.947], [9.25, 5.719, 20.859], [9.162, 4.287, 19.347], [7.706, 7.055, 20.776], [9.308, 10.038, 24.844], [4.051, 1.936, 22.834], [2.47, 4.506, 19.259], [0.56, 4.464, 23.031], [2.308, 10.037, 24.844], [2.176, 3.109, 20.908], [5.805, 1.98, 24.789], [2.25, 8.326, 21.221], [4.159, 7.046, 20.809], [2.311, 4.787, 24.845], [4.058, 0.686, 24.418], [9.305, 1.98, 24.79], [4.058, 4.463, 23.03], [5.806, 7.229, 24.792], [9.308, 3.35, 23.318], [2.943, 8.619, 17.198], [7.559, 0.686, 24.417], [4.057, 9.712, 23.03], [7.409, 0.516, 18.813], [0.381, 0.55, 13.944], [5.807, 8.6, 23.319], [3.948, 1.82, 20.684], [7.553, 1.939, 22.833], [7.404, 3.137, 19.336], [8.845, 1.139, 17.555], [9.309, 4.788, 24.844], [9.432, 8.161, 21.207], [7.559, 4.465, 23.028], [8.794, 4.4, 17.323], [10.301, 2.809, 15.749], [5.744, 8.291, 17.502], [3.336, 4.322, 15.497], [0.752, 6.9, 17.215], [7.569, 2.449, 14.286], [2.497, 5.864, 20.77], [4.183, 3.359, 19.312], [9.896, 9.349, 14.926], [0.376, 5.364, 16.067], [9.919, 2.372, 18.863], [5.092, 4.44, 15.543], [2.864, 0.839, 11.998], [9.338, 9.957, 16.716], [4.109, 7.368, 17.441], [0.779, 8.013, 15.874], [2.061, 2.557, 13.631], [2.385, 6.055, 17.628], [8.058, 7.055, 15.503], [7.587, 7.158, 17.483], [2.221, 0.519, 20.967], [4.218, 3.892, 11.803], [0.546, 5.142, 19.233], [1.856, 2.872, 15.674], [1.174, 1.402, 12.633], [7.77, 1.75, 16.096], [1.078, 0.46, 18.628]]}, "run_times": ["melt and quench of 2 cells with the learned potential PET-MAD, 64 runs (170 atoms): 1,964 to 9,350 s each on 4 vCPUs (AMD EPYC, Intel Xeon).", "r²SCAN relaxation, 128 runs (170 atoms): 116 to 1,309 s each on 16 vCPUs (AMD EPYC, Intel Xeon).", "HSE06 single point, 4 runs (170 atoms): 805 to 995 s each on 16 vCPUs (Intel Xeon)."]}